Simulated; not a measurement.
{"formula": "BaCaB12", "space_group": "Fm-3m", "property": "plasma frequency and Fermi velocity", "method": {"name": "r²SCAN", "program": "The DFT code and BoltzTraP2 26.3.1", "known_error": "In our tests on 28 metals, its plasma frequencies missed the measured ones by 13% in the median and were mostly too high, most of all in the magnets Fe and FeSn, at 1.7 and 2.6 times the measured."}, "caution": "Some of these results are doubtful; see the notes after them.", "values": {"plasma_frequency_eV": null, "rms_fermi_velocity_1e5_m_per_s": null, "resistivity_times_mean_free_path_1e-16_ohm_m2": null}, "structure": {"cell": {"a": 8.412}, "sites": [["Ba", "4a", 0, 0, 0], ["Ca", "4b", 0.5, 0.5, 0.5], ["B", "48g", 0.1019, 0.25, 0.25]], "relaxed_in": "r²SCAN", "starting_structure": "a calculated one from the Alexandria database"}, "ground_state": {"method": "r²SCAN", "program": "dft", "energy_above_hull_meV_per_atom": 9, "magnetic_order": "none"}, "notes_on_the_results": {"notes": ["BoltzTraP2 interpolated the bands from 816 irreducible k-points. The sums over the Fermi surface are at 300 K, without spin–orbit coupling. The plasma frequency is Drude's, unscreened. All electrons are taken to have one mean free path λ, which isn't calculated. Correlations that make electrons heavier are left out. The figures below failed a check, so they are only a guide, and aren't given as values.", "The plasma frequency is 0.37 eV in all directions. The root-mean-square velocity is 2.47 × 10⁵ m/s. On their own k-mesh, these sums have 0.009 states per eV and atom at the Fermi level.", "The resistivity times λ is 954 × 10⁻¹⁶ Ω m² in all directions.", "With under 0.02 states per eV and atom at the Fermi level the sums are unsure, since the k-meshes may miss or misjudge such small pockets of carriers. The valence and conduction bands overlap by next to nothing, if at all, so the number of carriers depends strongly on the temperature.", "The remaining notes are on the crystal's structure and ground state.", "The ground state's bands, in r²SCAN, touch or overlap only slightly, and that functional can close a real gap."]}, "run_times": {"this_property": ["r²SCAN single point with band energies, 2 runs (14 atoms, 7×7×7 k-mesh): 9 s (bands at 56 k-points) and 12 s (bands at 29 k-points) on 4 vCPUs (AMD EPYC).", "r²SCAN single point with band energies, 7 runs (14 atoms, 7×7×7 k-mesh): from 6 s (bands at 145 k-points) to 11 s (bands at 816 k-points) on 16 vCPUs (AMD EPYC), summing to 54 s.", "BoltzTraP2, band interpolation and Boltzmann transport, 5 runs (14 atoms, 4 bands): from 5 s (29 irreducible k-points) to 19 s (816 irreducible k-points) on 4 vCPUs (AMD EPYC), summing to 44 s.", "Together these used 19 vCPU-minutes."]}}